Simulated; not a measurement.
{"formula": "BiGa(SeO3)3", "space_group": "P2_12_12_1", "property": "orbital make-up of the electronic states", "method": {"name": "r²SCAN, with Löwdin's projections of the states", "program": "our DFT code", "known_error": "In our tests on 61 crystals, our DFT code and VASP agreed within 0.05 eV on a centre and 1 point on a share nine times in ten, but another choice of orbitals often changes a share by 10 to 60% of itself, and typically moves a centre by 0.1 eV, or by 0.3 for an early metal's d and 0.7 for a metal's p."}, "notes": ["Our DFT code projects the states on free atoms' orbitals, made orthogonal by Löwdin's method, and our own script averages over energy, so counts and shares are approximate.", "A shell's centre is the mean energy of the middle 80% of its filled states, over all its element's atoms, and its marks are the means around their 10% and 90% points. Its count includes its share of the bonds, so a formally empty shell has one too.", "What a shell has below the lowest energy that is counted, as in the 2s bands of N, O and F, is left out, so its count can be short.", "Energies are from the valence-band top, and states are counted down to −12 eV, or −17 for Bi 6s and Ga 4s. A shell may have gaps between its marks, so its centre is a mean and needn't be a level. Weight in a distant band can pull a mark far out, and the centre too.", "The shares of the highest filled and the lowest empty state are means over any states that are degenerate with them. Those within 0.3 eV can differ, since a flatter band nearby can outweigh that state.", "The rest of the states lies in shells that aren't named, such as most elements' outer s, or in no orbital, as between the atoms.", "These states are calculated without spin–orbit coupling, which would split Bi 6p and Se 4p.", "The remaining notes are on the crystal's structure and ground state.", "With spin–orbit coupling a gap in r²SCAN is usually too narrow, so it needn't be nearer the real one than the gap without."], "caution": "The crystal's structure or ground state is in some doubt; see the notes after the results.", "values": {"filled_shells": {"Bi 6s": {"electrons_per_atom": 1.8, "centre_eV": -8.03, "lower_mark_eV": -11.3, "upper_mark_eV": -1.3}, "Bi 6p": {"electrons_per_atom": 1.3, "centre_eV": -3.7, "lower_mark_eV": -6.9, "upper_mark_eV": -1.1}, "Ga 4s": {"electrons_per_atom": 0.5, "centre_eV": -6.76, "lower_mark_eV": -10.6, "upper_mark_eV": -3.1}, "Ga 4p": {"electrons_per_atom": 0.8, "centre_eV": -4.76, "lower_mark_eV": -8.5, "upper_mark_eV": -2.0}, "Se 4p": {"electrons_per_atom": 2.1, "centre_eV": -4.68, "lower_mark_eV": -6.8, "upper_mark_eV": -1.1}, "O 2p": {"electrons_per_atom": 4.9, "centre_eV": -2.63, "lower_mark_eV": -6.5, "upper_mark_eV": -0.6}}, "shares_within_0.3_eV_of_the_valence_band_top_percent": {"O 2p": 74, "Se 4p": 10, "Bi 6s": 3, "Bi 6p": 1, "the rest": 11}, "shares_within_0.3_eV_of_the_conduction_band_bottom_percent": {"Se 4p": 36, "Bi 6p": 28, "O 2p": 18, "the rest": 17}, "shares_of_the_highest_filled_state_percent": {"O 2p": 71, "Se 4p": 10, "Bi 6s": 5, "Bi 6p": 2, "the rest": 12}, "shares_of_the_lowest_empty_state_percent": {"Se 4p": 43, "O 2p": 22, "Bi 6p": 18, "the rest": 17}}, "structure": {"cell": {"a": 7.531, "b": 8.63, "c": 12.791}, "sites": [["Bi", "4a", 0.2148, 0.209, 0.0314], ["Ga", "4a", 0.2515, 0.2256, 0.3294], ["Se", "4a", 0.0668, 0.4472, 0.8215], ["Se", "4a", 0.0756, 0.9021, 0.2777], ["Se", "4a", 0.0894, 0.4018, 0.5425], ["O", "4a", 0.039, 0.6414, 0.8264], ["O", "4a", 0.0436, 0.3976, 0.9523], ["O", "4a", 0.0552, 0.08, 0.3336], ["O", "4a", 0.084, 0.6021, 0.5474], ["O", "4a", 0.1189, 0.3784, 0.4126], ["O", "4a", 0.136, 0.8842, 0.9481], ["O", "4a", 0.141, 0.3414, 0.2063], ["O", "4a", 0.1459, 0.9006, 0.7135], ["O", "4a", 0.1689, 0.7898, 0.373]], "relaxed_in": "r²SCAN", "starting_structure": "a calculated one from the Open Quantum Materials Database"}, "ground_state": {"method": "r²SCAN", "program": "our DFT code", "energy_above_hull_meV_per_atom": 0, "magnetic_order": "none"}, "notes_on_the_results": {"notes": ["The remaining notes are on the crystal's structure and ground state.", "The ground state's band edges weren't searched for again with spin–orbit coupling, so its gap with that may be too wide.", "Without spin–orbit coupling, a wide gap in r²SCAN of an oxide of Bi is typically within about 10% of the measured edge of absorption."]}, "run_times": {"this_property": ["Our DFT code, r²SCAN single point with density of states (56 atoms, 36 k-points, 280-point k-mesh for the density of states): 9.1 min on 16 vCPUs (AMD EPYC)."]}}